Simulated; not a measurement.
{"title": "Co-reactant's ligand exchange, on hydroxylated monoclinic ZrO₂(001), with 7.5 bridging OH per nm²: first Hf(NEtMe)₄ binds at O–H and loses NEtMe as HNEtMe; and in this step H₂O replaces the grafted group's NEtMe with OH, releasing HNEtMe", "sort": "co-reactant's ligand exchange", "process": "Steps of this sort occur in a co-reactant's half-cycle of atomic layer deposition. These molecules and this surface are one of many combinations that were calculated for comparison, and need not be a working process.", "equation": "O–Hf(NEtMe)₃* + H₂O → O–Hf(NEtMe)₂(OH)* + HNEtMe", "notation": "A star marks what is bound to the surface. The atoms before a grafted atom count the surface's hydrogens that its ligands have taken, and it may be bonded to more. NEtMe is ethylmethylamido.", "surface": "hydroxylated monoclinic ZrO₂(001), with 7.5 bridging OH per nm², carrying the product of O–H* + Hf(NEtMe)₄ → O–Hf(NEtMe)₃* + HNEtMe. Its Hf atom is bonded to two O and one OH of the face's own", "molecules": ["Hf(NEtMe)₄, tetrakis(ethylmethylamido)hafnium (TEMAH)", "H₂O, water", "HNEtMe, ethylmethylamine"], "series": [{"series": "on several surfaces: first Hf(NEtMe)₄ binds at X–H and loses NEtMe as HNEtMe; and in this step H₂O replaces the grafted group's NEtMe with OH, releasing HNEtMe", "what_changes": "the surface", "here": "hydroxylated monoclinic ZrO₂(001), with 7.5 bridging OH per nm²"}, {"series": "on hydroxylated monoclinic ZrO₂(001), with 7.5 bridging OH per nm²: first M(NEtMe)₄ binds at O–H and loses NEtMe as HNEtMe; and in this step H₂O replaces the grafted group's NEtMe with OH, releasing HNEtMe", "what_changes": "the central atom M", "here": "Hf"}, {"series": "on hydroxylated monoclinic ZrO₂(001), with 7.5 bridging OH per nm²: first HfL₄ binds at O–H and loses L as HL; and in this step H₂O replaces the grafted group's L with OH, releasing HL", "what_changes": "the ligand L", "here": "NEtMe"}], "method": {"slab": "The slab was cut from the bulk crystal, with 4 trilayers, of which the lowest is held. Water was split on it, at places that were sought with the learned potential PET-MAD and ranked in r²SCAN+rVV10. Its back has the same ending, which is held too. The cell has r²SCAN+rVV10's own lattice constants. For this record DFT relaxed all but the 36 held atoms of the slab's 156 (HfZr₃₂C₉H₃₉N₃O₇₂), in a periodic cell of 10.26 by 10.46 Å at 90° (1.07 nm²) that is 30 Å high.", "dft": "Plane-wave PAW DFT in our DFT code, with a cutoff of 540 eV (around which the plane waves fade out), the Γ point alone, Gaussian smearing of 0.01 eV and a dipole correction. Each gas is one molecule in a box, at the same cutoff. Structures were converged on r²SCAN+rVV10's own forces, to 0.03 eV/Å unless a doubt says otherwise, by our optimiser, in which a learned potential only chooses the next point. Each energy is then a single point with a search for lower electronic states, magnetic ones included. The values in HSE06-D3(BJ), rev-vdW-DF2, RPBE and ωB97M-V are such single points on r²SCAN+rVV10's structures, and not those methods' own minima or saddles. RPBE has no dispersion term, so can put a state that dispersion binds, as it does a large adsorbed molecule, far too high.", "search": "Paths were searched with the potential PET-MAD (PET-MAD-S 1.6, learned from r²SCAN without spin), with D3(BJ) added. From 11 choices of reacting atoms it relaxed 227 poses with the bonds half made, tried to climb from 35 of them to saddles, and drove the bonds from 20 other starts, and found 12 paths, repeats included. The choices were of these sorts: at the grafted Hf, with the molecule's hydrogen going straight to the NEtMe; at the grafted Hf, with the molecule's proton passed on by an OH bonded to two Zr; at the grafted Hf, with the molecule's proton passed on by an OH bonded to one Hf and two Zr. A second learned potential made 166 further searches for saddles and relaxed 200 poses of the adsorbed gas. 8 of the lowest paths were then tried in DFT. The record gives one that runs downhill from the gas if there is one, and otherwise the lowest, preferring those without side reactions. Each saddle has a negative curvature in DFT, and was followed down on both sides. A lower path, or another reaction altogether, may exist. Any barrier between the gas and the path's start wasn't searched for in DFT.", "zero_point_terms": "They are harmonic, from the vibrations of 18 atoms at and around the reacting bonds, with all the others held. Each is for r²SCAN+rVV10's own states, and needn't suit a method whose value is between others. None is given for a value whose free molecule isn't wholly among those atoms.", "warnings": "The optimiser's points go through the program's interface for dynamics, which can warn of a trajectory's energy whenever the search jumps to an unrelated structure. A real change of electronic state at a given structure shows against its single point, and is then listed as a doubt."}, "known_errors": ["This sort of step missed our check against measurements. Against 4 measured apparent activation energies, of silanes with silica's OH and of water with Al–CH₃, with zero-point terms added, r²SCAN+rVV10 was off by 0.27 eV on average (31% of their mean size), and too low in 2. On the same structures the error was 0.26 eV (30%) in HSE06-D3(BJ), 0.28 eV (33%) in rev-vdW-DF2, 0.48 eV (56%) in RPBE. Of 5 differences over 0.3 eV between those cases, r²SCAN+rVV10 had the right sign in 3, and was off by 0.45 eV (55%) on average. One reference was measured in supercritical CO₂, and one is our slope through two measured rates. No barrier of a metal precursor, or on a nitride, was checked. As a rough test of energies, one molecule's ligand exchanges in r²SCAN+rVV10 released this share of a whole cycle's measured heat, which includes the film's condensation: 72% for Al₂O₃.", "In 97 random steps of this kind, searched with one potential, a second search with twice the tries found a path more than 0.1 eV lower, or one with no barrier, in 16, where barriers averaged 0.9 eV. Three slower ones hadn't ended, and neither search can find a mechanism that wasn't among its routes.", "On our structures, mostly of non-metals, VASP's single points repeated 133 of r²SCAN+rVV10's barriers to 0.008 eV on average (1% of their mean size), and 159 reaction energies to 0.012 eV (1%). A finer k-mesh moved such values by under 0.01 eV on average (under 1%), and by 0.17 eV at most.", "Energies are electronic ones, extrapolated to no smearing, with no zero-point, thermal or entropy terms and no spin–orbit coupling. They hold for this slab and coverage, and the slab's size wasn't varied for this case."], "doubts": ["Some of these results are doubtful; see the notes after them."], "reacting_bonds": {"site_and_mechanism": "at the grafted Hf, with the molecule's hydrogen going straight to the NEtMe", "bonds_to_form": ["H158–N147", "Hf120–O157"], "bonds_to_break": ["O157–H158"], "bonds_free_to_break_or_stay": ["Hf120–N147"]}, "outcome": "Two saddles were found on the path. The path's largest rise is from intermediate 1 to the products apart.", "values": [{"quantity": "barrier", "definition": "The energy of saddle 2 less that of intermediate 1. It's the path's largest rise from a minimum to a later saddle. In RPBE, another of the path's saddles or minima gives a larger value, which is the one given.", "eV": {"r²SCAN+rVV10": 0.18, "HSE06-D3(BJ)": 0.2, "rev-vdW-DF2": 0.15, "RPBE": 0.12, "ωB97M-V": 0.19}, "agreement": "The slab's 4 methods with dispersion span 0.05 eV, or 28% of r²SCAN+rVV10's value.", "zero_point_term_to_add_eV": {"r²SCAN+rVV10": -0.01}}, {"quantity": "saddle's energy from the gas", "definition": "The energy of saddle 1 less that of the reactants apart. It's negative where the saddle lies below the gas's level.", "eV": {"r²SCAN+rVV10": -0.93, "HSE06-D3(BJ)": -0.8, "rev-vdW-DF2": -0.76, "RPBE": -0.08, "ωB97M-V": -0.83}, "agreement": "The slab's 4 methods with dispersion agree on the sign, and span 0.17 eV, or 18% of r²SCAN+rVV10's value. RPBE, without dispersion, has the same sign as r²SCAN+rVV10.", "zero_point_term_to_add_eV": {"r²SCAN+rVV10": 0.04}}, {"quantity": "reverse barrier", "definition": "The energy of saddle 1 less that of intermediate 1. It's the largest such rise on the way back from the path's end.", "eV": {"r²SCAN+rVV10": 0.39, "HSE06-D3(BJ)": 0.43, "rev-vdW-DF2": 0.39, "RPBE": 0.59, "ωB97M-V": 0.49}, "agreement": "The slab's 4 methods with dispersion span 0.10 eV, or 26% of r²SCAN+rVV10's value.", "zero_point_term_to_add_eV": {"r²SCAN+rVV10": -0.15}}, {"quantity": "largest rise", "definition": "Each method's own largest rise from one state to a later one, between the reactants and the products, among the states that it calculated. In r²SCAN+rVV10 it's from intermediate 1 to the products apart.", "eV": {"r²SCAN+rVV10": 0.89, "HSE06-D3(BJ)": 0.91, "rev-vdW-DF2": 0.72, "RPBE": 0.12, "ωB97M-V": 0.99}, "agreement": "The slab's 4 methods with dispersion span 0.27 eV, or 30% of r²SCAN+rVV10's value."}, {"quantity": "adsorption energy", "definition": "The energy of the path's start less that of the reactants apart. It's negative where the gas binds, before it reacts. Only places near the reacting sites were searched.", "eV": {"r²SCAN+rVV10": -1.01, "HSE06-D3(BJ)": -0.89, "rev-vdW-DF2": -0.83, "RPBE": -0.2, "ωB97M-V": -0.98}, "agreement": "The slab's 4 methods with dispersion agree on the sign, and span 0.18 eV, or 18% of r²SCAN+rVV10's value. RPBE, without dispersion, has the same sign as r²SCAN+rVV10.", "zero_point_term_to_add_eV": {"r²SCAN+rVV10": 0.14}}, {"quantity": "reaction energy", "definition": "The energy of the products apart less that of the reactants apart. It's negative where the step releases energy. The surface after was relaxed from this path's end, and may not be in its lowest form.", "eV": {"r²SCAN+rVV10": -0.43, "HSE06-D3(BJ)": -0.32, "rev-vdW-DF2": -0.43, "RPBE": -1.27, "ωB97M-V": -0.32}, "agreement": "The slab's 4 methods with dispersion agree on the sign, and span 0.11 eV, or 26% of r²SCAN+rVV10's value. RPBE, without dispersion, has the same sign as r²SCAN+rVV10."}, {"quantity": "reaction energy to the lowest product found", "definition": "The same equation's energy, to the lowest product of a separate search over sites and conformers, which a learned potential proposed and DFT relaxed. No path to that product was calculated. This case's series take this value. Its route or site, before it relaxed: at the grafted Hf, with the molecule's proton passed on by an OH bonded to two Zr. In it Zr99 is bonded to O107, O89, O88, O103, O115, O157 and O83; O115 is bonded to H158, Zr99 and Zr96; Hf120 is bonded to N135, N147, O157, O103, O113 and O105; O157 is bonded to H159, Hf120 and Zr99; H158 is bonded to O115.", "eV": {"r²SCAN+rVV10": -1.23, "HSE06-D3(BJ)": -1.14, "rev-vdW-DF2": -1.22, "RPBE": -2.23, "ωB97M-V": -1.13}, "agreement": "The slab's 4 methods with dispersion agree on the sign, and span 0.10 eV, or 8% of r²SCAN+rVV10's value. RPBE, without dispersion, has the same sign as r²SCAN+rVV10."}, {"quantity": "reaction energy before anything leaves", "definition": "The energy of the path's end less that of the reactants apart.", "eV": {"r²SCAN+rVV10": -1.16, "HSE06-D3(BJ)": -1.02, "rev-vdW-DF2": -1.01, "RPBE": -0.66, "ωB97M-V": -1.15}, "agreement": "The slab's 4 methods with dispersion agree on the sign, and span 0.15 eV, or 13% of r²SCAN+rVV10's value. RPBE, without dispersion, has the same sign as r²SCAN+rVV10.", "zero_point_term_to_add_eV": {"r²SCAN+rVV10": 0.2}}, {"quantity": "desorption energy of what leaves", "definition": "The energy of the products apart less that of the path's end. It includes the surface's relaxation afterwards, and no barrier to it was searched for.", "eV": {"r²SCAN+rVV10": 0.72, "HSE06-D3(BJ)": 0.69, "rev-vdW-DF2": 0.58, "RPBE": -0.6, "ωB97M-V": 0.82}, "agreement": "The slab's 4 methods with dispersion agree on the sign, and span 0.24 eV, or 33% of r²SCAN+rVV10's value. RPBE, without dispersion, has the opposite sign to r²SCAN+rVV10."}], "rate_constants": {"about": "log₁₀ of rates in s⁻¹ over one saddle at one site, by harmonic transition-state theory. Each takes its method's energies, and r²SCAN+rVV10's quantum vibrations of the atoms that the zero-point terms cover, with those under 50 cm⁻¹ raised to that. The spread is that of the methods with dispersion. It isn't the whole error, since tunnelling, other paths, anharmonic motion and the other atoms' entropy are left out. None is given where a barrier is too low for the theory, or from a molecule that the method binds by under 3kT. They haven't been checked against measurements, and aren't rates of growth or etching.", "tables": [{"of": "Backwards from intermediate 1 over saddle 1. The molecule can desorb instead, so this doesn't rank gases by how readily they react.", "rates": [{"celsius": 100, "log10_per_second": {"r²SCAN+rVV10": 9.4, "HSE06-D3(BJ)": 8.9, "rev-vdW-DF2": 9.4, "RPBE": null, "ωB97M-V": 8.1}, "spread_in_decades": 1.3}, {"celsius": 200, "log10_per_second": {"r²SCAN+rVV10": 10.2, "HSE06-D3(BJ)": 9.8, "rev-vdW-DF2": 10.2, "RPBE": null, "ωB97M-V": 9.1}, "spread_in_decades": 1.1}, {"celsius": 300, "log10_per_second": {"r²SCAN+rVV10": 10.7, "HSE06-D3(BJ)": 10.3, "rev-vdW-DF2": 10.6, "RPBE": null, "ωB97M-V": 9.8}, "spread_in_decades": 0.9}, {"celsius": 400, "log10_per_second": {"r²SCAN+rVV10": 11.0, "HSE06-D3(BJ)": 10.7, "rev-vdW-DF2": 11.0, "RPBE": null, "ωB97M-V": 10.3}, "spread_in_decades": 0.7}]}]}, "notes": ["The first path began above the adsorbed complex, and had its top at -0.18 eV from the reactants apart in r²SCAN+rVV10. So the potential also drove the step's bonds from that complex, and DFT tried the lowest of those paths. This record gives the second path. The first's last energy is -0.70 eV."], "states": {"about": "All of these are r²SCAN+rVV10's, unless a key names another method. An atom's number is its place in the cell, and a bonded neighbour is any atom within about 1.3 times the sum of the covalent radii, which at a saddle can be a mere contact. Energies count from the surface before the step, with any arriving gas far away. An imaginary wavenumber is from DFT's curvature along a direction that the optimiser's model gave, so its size is a lower limit. Stiff vibrations are the harmonic ones above 1300 cm⁻¹, of the atoms around the reacting bonds alone. A slab's gap and edges are those of the whole thin slab at its k-points, surface states and underside included, so they aren't the material's own. Where a molecule has no bound empty level, its LUMO is a state of its box. The dipole is the whole cell's, and is positive where its positive end is on top.", "in_order": [{"state": "the surface before the step", "is": "a minimum", "lengths_Å": {"Hf120–N147": 2.09}, "bonded_neighbours_Å": {"Hf120": "N135 2.07, N147 2.09, N123 2.19, O103 2.14, O113 2.22, O105 2.26", "N147": "C148 1.45, C146 1.46, Hf120 2.09"}, "bader_charges_e": {"Hf120": 2.58, "N147": -1.25}, "gap_eV": {"r²SCAN+rVV10": 2.33, "HSE06-D3(BJ)": 3.25}, "band_edges_from_the_vacuum_eV": {"r²SCAN+rVV10": {"highest_filled": -4.82, "lowest_empty": -2.5}, "HSE06-D3(BJ)": {"highest_filled": -5.41, "lowest_empty": -2.16}}, "dipole_e_Å": 0.11}, {"state": "the arriving gas", "is": "a molecule of H₂O", "lengths_Å": {"O157–H158": 0.96}, "stiff_vibrations_per_cm": [1642, 3811, 3913], "bonded_neighbours_Å": {"O157": "H158 0.96, H159 0.96", "H158": "O157 0.96"}, "bader_charges_e": {"O157": -1.13, "H158": 0.57}, "homo_lumo_gap_eV": {"r²SCAN+rVV10": 7.22, "HSE06-D3(BJ)": 7.97}}, {"state": "the path's start", "is": "a minimum", "energy_eV": -1.01, "lengths_Å": {"H158–N147": 1.91, "Hf120–O157": 3.5, "O157–H158": 1.0, "Hf120–N147": 2.15}, "bonded_neighbours_Å": {"Hf120": "N135 2.08, N147 2.15, N123 2.20, O103 2.13, O105 2.18, O113 2.19", "N147": "C148 1.46, C146 1.47, Hf120 2.15", "O157": "H159 0.97, H158 1.00, Zr97 2.37", "H158": "O157 1.00"}, "bader_charges_e": {"Hf120": 2.6, "N147": -1.26, "O157": -1.25, "H158": 0.61, "sum over the atoms from the gas": -0.02}, "gap_eV": {"r²SCAN+rVV10": 2.62, "HSE06-D3(BJ)": 3.57}, "dipole_e_Å": 0.37, "other_bonds_since_the_reactants": "Zr97–O157 formed"}, {"state": "saddle 1", "is": "a saddle", "energy_eV": -0.93, "lengths_Å": {"H158–N147": 1.41, "Hf120–O157": 3.37, "O157–H158": 1.16, "Hf120–N147": 2.24}, "angles_deg": {"O157–H158–N147": 167, "Hf120–N147–H158": 91, "H158–O157–Hf120": 44, "N147–Hf120–O157": 49}, "imaginary_wavenumber_per_cm": 648, "bonded_neighbours_Å": {"Hf120": "N135 2.09, N123 2.17, N147 2.24, O103 2.09, O105 2.15, O113 2.19", "N147": "C148 1.47, C146 1.48, Hf120 2.24", "O157": "H159 0.96, H158 1.16, Zr97 2.28", "H158": "O157 1.16"}, "bader_charges_e": {"Hf120": 2.62, "N147": -1.24, "O157": -1.25, "H158": 0.57}, "gap_eV": {"r²SCAN+rVV10": 2.73, "HSE06-D3(BJ)": 3.69}, "dipole_e_Å": 0.45, "other_bonds_since_the_reactants": "Zr97–O157 formed"}, {"state": "intermediate 1", "is": "a minimum", "energy_eV": -1.32, "lengths_Å": {"H158–N147": 1.04, "Hf120–O157": 3.54, "O157–H158": 1.9, "Hf120–N147": 2.44}, "bonded_neighbours_Å": {"Hf120": "O103 2.02, O105 2.08, O113 2.20, N135 2.09, N123 2.15, N147 2.44", "N147": "H158 1.04, C148 1.48, C146 1.49, Hf120 2.44", "O157": "H159 0.97, Zr97 2.11", "H158": "N147 1.04"}, "bader_charges_e": {"Hf120": 2.61, "N147": -1.15, "O157": -1.27, "H158": 0.43}, "gap_eV": {"r²SCAN+rVV10": 2.83, "HSE06-D3(BJ)": 3.8}, "dipole_e_Å": 0.6, "other_bonds_since_the_reactants": "Zr97–O157 formed"}, {"state": "saddle 2", "is": "a saddle", "energy_eV": -1.15, "lengths_Å": {"H158–N147": 1.03, "Hf120–O157": 2.7, "O157–H158": 2.03, "Hf120–N147": 2.48}, "angles_deg": {"O157–H158–N147": 133, "Hf120–N147–H158": 84, "H158–O157–Hf120": 65, "N147–Hf120–O157": 66}, "imaginary_wavenumber_per_cm": 36, "bonded_neighbours_Å": {"Hf120": "O105 2.05, O103 2.08, O113 2.22, O157 2.70, N135 2.09, N123 2.21, N147 2.48", "N147": "H158 1.03, C146 1.48, C148 1.48, Hf120 2.48", "O157": "H159 0.96, Zr97 2.18, Hf120 2.70", "H158": "N147 1.03"}, "bader_charges_e": {"Hf120": 2.62, "N147": -1.11, "O157": -1.25, "H158": 0.4}, "gap_eV": {"r²SCAN+rVV10": 2.85, "HSE06-D3(BJ)": 3.83}, "dipole_e_Å": 0.62, "other_bonds_since_the_reactants": "Zr97–O157 formed"}, {"state": "the path's end", "is": "a minimum", "energy_eV": -1.16, "lengths_Å": {"H158–N147": 1.02, "Hf120–O157": 2.43, "O157–H158": 2.07, "Hf120–N147": 2.5}, "bonded_neighbours_Å": {"Hf120": "O105 2.05, O103 2.12, O113 2.21, O157 2.43, N135 2.09, N123 2.24, N147 2.50", "N147": "H158 1.02, C146 1.48, C148 1.48, Hf120 2.50", "O157": "H159 0.96, Zr97 2.24, Hf120 2.43", "H158": "N147 1.02"}, "bader_charges_e": {"Hf120": 2.62, "N147": -1.1, "O157": -1.25, "H158": 0.39}, "gap_eV": {"r²SCAN+rVV10": 2.89, "HSE06-D3(BJ)": 3.87}, "dipole_e_Å": 0.64, "other_bonds_since_the_reactants": "Zr97–O157 formed"}, {"state": "the surface after the step", "is": "a minimum", "lengths_Å": {"Hf120–O157": 2.29}, "stiff_vibrations_per_cm": [3789, 3832], "bonded_neighbours_Å": {"Hf120": "O105 2.02, O103 2.09, O113 2.14, O157 2.29, N135 2.04, N123 2.21, C134 2.86", "O157": "H159 0.96, Zr97 2.25, Hf120 2.29"}, "bader_charges_e": {"Hf120": 2.6, "O157": -1.25}, "gap_eV": {"r²SCAN+rVV10": 3.02, "HSE06-D3(BJ)": 4.0}, "band_edges_from_the_vacuum_eV": {"r²SCAN+rVV10": {"highest_filled": -5.06, "lowest_empty": -2.04}, "HSE06-D3(BJ)": {"highest_filled": -5.68, "lowest_empty": -1.67}}, "dipole_e_Å": 0.38, "other_bonds_since_the_reactants": "Zr97–O157 formed"}, {"state": "the leaving gas", "is": "a molecule of C₃H₉N", "lengths_Å": {"H158–N147": 1.01}, "bonded_neighbours_Å": {"N147": "H158 1.01, C148 1.45, C146 1.45", "H158": "N147 1.01"}, "bader_charges_e": {"N147": -1.03, "H158": 0.33}, "homo_lumo_gap_eV": {"r²SCAN+rVV10": 5.15, "HSE06-D3(BJ)": 5.6}}]}, "structures": {"about": "Positions in Å of the reacting groups and the atoms that hold them, with the vacuum along +z. The slab is periodic in its plane, so two bonded atoms may be printed a cell apart. The minima and saddles are r²SCAN+rVV10's.", "the path's start": "Zr97 3.86 5.52 15.89; O103 0.48 4.20 16.52; O105 2.25 6.39 16.84; O113 3.05 3.94 17.17; Hf120 1.44 4.96 18.27; N123 -0.55 5.87 18.42; N135 1.46 3.16 19.32; C145 4.09 5.63 21.58; C146 2.63 5.64 21.15; N147 2.42 6.14 19.78; C148 2.54 7.60 19.79; H149 4.19 5.27 22.60; H150 4.53 6.63 21.54; H151 4.68 4.98 20.93; H152 2.06 6.27 21.84; H153 2.21 4.64 21.24; H154 3.57 7.94 19.99; H155 1.92 8.03 20.58; H156 2.23 8.03 18.85; O157 4.63 6.37 17.97; H158 4.01 6.16 18.72; H159 5.55 6.26 18.24", "saddle 1": "Zr97 3.87 5.53 15.93; O103 0.46 4.18 16.53; O105 2.19 6.38 16.83; O113 3.02 3.91 17.15; Hf120 1.41 4.95 18.22; N123 -0.55 5.86 18.45; N135 1.49 3.19 19.35; C145 4.33 5.69 21.39; C146 2.85 5.69 21.03; N147 2.58 6.20 19.67; C148 2.53 7.67 19.74; H149 4.49 5.36 22.42; H150 4.77 6.69 21.30; H151 4.89 5.02 20.73; H152 2.31 6.32 21.75; H153 2.45 4.69 21.14; H154 3.52 8.10 19.96; H155 1.85 8.00 20.53; H156 2.20 8.10 18.80; O157 4.49 6.28 17.98; H158 3.70 6.15 18.83; H159 5.40 6.22 18.30", "saddle 2": "Zr97 3.88 5.51 15.95; O103 0.51 4.16 16.63; O105 2.18 6.44 16.80; O113 2.96 3.77 17.03; Hf120 1.57 5.06 18.18; N123 -0.49 5.79 18.48; N135 1.96 3.60 19.63; C145 2.93 6.58 22.43; C146 1.87 6.21 21.40; N147 2.22 6.59 20.01; C148 2.29 8.06 19.88; H149 2.63 6.22 23.42; H150 3.07 7.66 22.51; H151 3.89 6.13 22.18; H152 0.92 6.70 21.64; H153 1.68 5.14 21.42; H154 3.20 8.46 20.33; H155 1.44 8.51 20.39; H156 2.27 8.36 18.84; O157 4.15 5.83 18.09; H158 3.17 6.27 19.81; H159 4.92 5.34 18.42", "the path's end": "Zr97 3.87 5.49 15.93; O103 0.56 4.15 16.66; O105 2.18 6.44 16.77; O113 2.98 3.73 17.01; Hf120 1.68 5.06 18.21; N123 -0.42 5.79 18.48; N135 2.09 3.66 19.70; C145 2.76 6.68 22.54; C146 1.77 6.28 21.46; N147 2.20 6.63 20.08; C148 2.28 8.10 19.92; H149 2.42 6.33 23.51; H150 2.88 7.77 22.60; H151 3.74 6.24 22.36; H152 0.81 6.76 21.63; H153 1.60 5.20 21.48; H154 3.16 8.51 20.43; H155 1.39 8.55 20.35; H156 2.34 8.37 18.87; O157 4.01 5.74 18.15; H158 3.16 6.30 19.95; H159 4.71 5.17 18.49"}, "notes_on_the_results": {"doubts": ["This path's product lies 0.8 eV above the lowest that was found in r²SCAN+rVV10, so the rise to it is this path's alone, and the step's may be far lower.", "The barrier counts from intermediate 1, in which a bond has already changed, and which lies 0.31 eV below the whole adsorbed gas."]}, "run_times": ["search for the lowest product with the learned potential PET-MAD and D3(BJ), 2 runs (159 to 169 atoms): 846 to 1,231 s each on 16 vCPUs (AMD EPYC).", "first guesses at the step's saddles with the learned potential PET-MAD and D3(BJ), 2 runs (159 to 169 atoms): 883 to 1,162 s each on 16 vCPUs (AMD EPYC).", "relaxations with a learned potential, and not DFT, 3 runs (146 to 159 atoms): 49 to 65 s each on one shared H100.", "checks of the proposed structures with the learned potential PET-MAD and D3(BJ), 3 runs (159 to 169 atoms): 157 to 460 s each on 8 vCPUs (AMD EPYC).", "r²SCAN+rVV10 relaxation in our DFT code, with the learned potential PET-MAD choosing the steps, 18 runs (120 to 159 atoms): 46 to 210 s each on 16 vCPUs (AMD EPYC, Intel Xeon).", "r²SCAN+rVV10 single point in our DFT code, with a search for lower electronic states, 26 runs (120 to 159 atoms): 78 to 459 s each on 16 vCPUs (AMD EPYC, Intel Xeon, Intel Xeon 6975P-C).", "r²SCAN+rVV10 relaxation of a molecule in our DFT code, with the learned potential PET-MAD choosing the steps (49 atoms): 60 s on 16 vCPUs (AMD EPYC).", "r²SCAN+rVV10 single point of a molecule in our DFT code, with a search for lower electronic states (49 atoms): 68 s on 16 vCPUs (AMD EPYC).", "relaxations with the learned potential PET-MAD and D3(BJ), 2 runs (146 to 156 atoms): 292 to 793 s each on 16 vCPUs (AMD EPYC).", "search for the step's paths with the learned potential PET-MAD and D3(BJ) (159 atoms): 6,991 s on 16 vCPUs (AMD EPYC).", "searches for saddles and their ends with a learned potential, and not DFT, 3 runs (159 atoms): 51 to 706 s each on one shared H100.", "turning groups about their bonds, with no energies: 3 s on 4 vCPUs (AMD EPYC).", "r²SCAN+rVV10 relaxation of a molecule in our DFT code, with the learned potential PET-MAD choosing the steps, 4 runs (3 to 13 atoms): 12 to 46 s each on 8 vCPUs (AMD EPYC, Intel Xeon).", "r²SCAN+rVV10 single point of a molecule in our DFT code, with a search for lower electronic states, 4 runs (3 to 13 atoms): 15 to 123 s each on 8 vCPUs (AMD EPYC, AMD EPYC 9755, Intel Xeon).", "r²SCAN+rVV10 search for saddles and their ends in our DFT code, with the learned potential PET-MAD choosing the steps, 2 runs (159 atoms): 508 to 1,640 s each on 16 vCPUs (AMD EPYC, Intel Xeon).", "rev-vdW-DF2 single point in our DFT code, with a search for lower electronic states, 2 runs (146 to 156 atoms): 49 to 86 s each on 16 vCPUs (AMD EPYC, Intel Xeon).", "RPBE single point in our DFT code, with a search for lower electronic states, 2 runs (146 to 156 atoms): 64 to 78 s each on 16 vCPUs (Intel Xeon).", "HSE06-D3(BJ) single point in our DFT code, with a search for lower electronic states, 2 runs (146 to 156 atoms): 19 to 24 s each on one H100.", "ωB97M-V single point in our DFT code, with a search for lower electronic states, 2 runs (146 to 156 atoms): 42 to 43 s each on one H100.", "rev-vdW-DF2 single point of a molecule in our DFT code, with a search for lower electronic states, 2 runs (3 to 13 atoms): 11 to 26 s each on 8 vCPUs (AMD EPYC).", "RPBE single point of a molecule in our DFT code, with a search for lower electronic states, 2 runs (3 to 13 atoms): 6 to 13 s each on 8 vCPUs (AMD EPYC).", "HSE06-D3(BJ) single point of a molecule in our DFT code, with a search for lower electronic states, 2 runs (3 to 13 atoms): 12 to 52 s each on 8 vCPUs (AMD EPYC, Intel Xeon).", "ωB97M-V single point of a molecule in our DFT code, with a search for lower electronic states, 2 runs (3 to 13 atoms): 34 to 76 s each on 8 vCPUs (AMD EPYC).", "rev-vdW-DF2 single points on 4 structures in our DFT code, with a search for lower electronic states (159 atoms): 272 s on 16 vCPUs (Intel Xeon).", "RPBE single points on 4 structures in our DFT code, with a search for lower electronic states (159 atoms): 335 s on 16 vCPUs (Intel Xeon).", "HSE06-D3(BJ) single points on 4 structures in our DFT code, with a search for lower electronic states (159 atoms): 81 s on one H100.", "ωB97M-V single points on 4 structures in our DFT code, with a search for lower electronic states (159 atoms): 166 s on one H100.", "r²SCAN+rVV10 force constants by finite differences in our DFT code, 11 runs (146 to 159 atoms): 501 to 1,683 s each on 16 vCPUs (AMD EPYC, Intel Xeon).", "r²SCAN+rVV10 force constants by finite differences in our DFT code, 2 runs (3 to 13 atoms): 35 to 203 s each on 8 vCPUs (AMD EPYC).", "search for paths from the adsorbed complex with the learned potential PET-MAD and D3(BJ) (159 atoms): 3,206 s on 8 vCPUs (AMD EPYC).", "r²SCAN+rVV10 search for a saddle in our DFT code, with the learned potential PET-MAD choosing the steps (159 atoms): 107 s on 16 vCPUs (AMD EPYC).", "rev-vdW-DF2 single points on 6 structures in our DFT code, with a search for lower electronic states (159 atoms): 397 s on 16 vCPUs (AMD EPYC).", "RPBE single points on 6 structures in our DFT code, with a search for lower electronic states (159 atoms): 353 s on 16 vCPUs (AMD EPYC).", "HSE06-D3(BJ) single points on 6 structures in our DFT code, with a search for lower electronic states (159 atoms): 112 s on one H100.", "ωB97M-V single points on 6 structures in our DFT code, with a search for lower electronic states (159 atoms): 273 s on one H100."]}